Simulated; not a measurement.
{"formula": "NbIr3In2", "space_group": "P4/mmm", "property": "electric field gradients and quadrupole couplings", "method": {"name": "r²SCAN", "program": "dft", "known_error": "These runs use's own PAW data, which differ from the ground state's."}, "notes": ["The gradients are for atoms at rest. Vzz is the tensor's principal value of largest size. A coupling is the size of eQVzz/h, for the isotope's tabulated quadrupole moment Q (Stone, IAEA, INDC(NDS)-0833, 2021). A site's number counts its element's sites in the structure's order.", "Spin–orbit coupling is left out, which can move the gradients at and beside Ir and In. In our tests it moved some heavy elements' by next to nothing, and Bi's in Bi₂Se₃ by over half."], "caution": "Some of these results are doubtful; see the notes after them.", "structure": {"cell": {"a": 2.986, "c": 11.094}, "sites": [["Nb", "1a", 0, 0, 0], ["Ir", "1d", 0.5, 0.5, 0.5], ["Ir", "2h", 0.5, 0.5, 0.1613], ["In", "2g", 0, 0, 0.3351]], "relaxed_in": "r²SCAN", "starting_structure": "a guess, made by putting other elements into a known structure and scaling its cell"}, "values": {"sites": {"Nb": {"Vzz_1e21_V_per_m2": 1.14, "asymmetry": 0.0, "isotope": "93Nb", "quadrupole_coupling_size_MHz": 8.84, "highest_NQR_line_MHz": 1.47}, "Ir1": {"Vzz_1e21_V_per_m2": 16.4, "asymmetry": 0.0, "Vzz_axis": "along c", "isotope": "191Ir", "quadrupole_coupling_size_MHz": 323, "highest_NQR_line_MHz": 161}, "Ir2": {"Vzz_1e21_V_per_m2": 10.3, "asymmetry": 0.0, "Vzz_axis": "along c", "isotope": "191Ir", "quadrupole_coupling_size_MHz": 203, "highest_NQR_line_MHz": 101}, "In": {"Vzz_1e21_V_per_m2": -4.12, "asymmetry": 0.0, "isotope": "115In", "quadrupole_coupling_size_MHz": 76.9, "highest_NQR_line_MHz": 12.8}}}, "ground_state": {"method": "r²SCAN", "program": "dft", "energy_above_hull_meV_per_atom": 166, "magnetic_order": "none"}, "notes_on_the_results": {"notes": ["By Löwdin's projections in the DFT code, Ir1's d orbitals hold 8.25 electrons, and dxy + dx²−y² − (dxz + dyz)/2 − dz² is −0.07, with z along the axis of Vzz; Ir2's d orbitals hold 8.05 electrons, and dxy + dx²−y² − (dxz + dyz)/2 − dz² is −0.11, with z along the axis of Vzz. These counts move charge from anions to cations, so they compare only between sites with like neighbours, and to about 0.03 electron. A positive imbalance makes Vzz more positive, but uneven p orbitals, which aren't counted, often outweigh it.", "The gradient at Ir1 and Ir2 is less sure than the known error says.", "At Nb and In, a coarser mesh of k-points may change the gradient by up to a quarter, or by 0.04 × 10²¹ V/m² where it is small."]}, "run_times": {"this_property": ["r²SCAN single point with electric field gradients (6 atoms, 3,920 k-points): 40 s on 4 vCPUs (Intel Xeon).", "r²SCAN single point with electric field gradients on a coarser k-mesh as a check (6 atoms, 1,800 k-points): 16 s on 4 vCPUs (Intel Xeon).", "r²SCAN single point (6 atoms, 864 k-points): 13 s on 4 vCPUs (AMD EPYC).", "Together these used 4.6 vCPU-minutes."]}}